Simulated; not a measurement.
{"formula": "ZrCo2Pt", "space_group": "P4/mmm", "property": "orbital make-up of the electronic states", "method": {"name": "r²SCAN, with Löwdin's projections of the states", "program": "our DFT code", "known_error": "In our tests on 61 crystals, our DFT code and VASP agreed within 0.05 eV on a centre and 1 point on a share nine times in ten, but another choice of orbitals often changes a share by 10 to 60% of itself, and typically moves a centre by 0.1 eV, or by 0.3 for an early metal's d and 0.7 for a metal's p."}, "notes": ["Our DFT code projects the states on free atoms' orbitals, made orthogonal by Löwdin's method, and our own script averages over energy, so counts and shares are approximate.", "A shell's centre is the mean energy of the middle 80% of its filled states, over all its element's atoms, and its marks are the means around their 10% and 90% points. Its count includes its share of the bonds, so a formally empty shell has one too.", "Energies are from the Fermi level, and states are counted down to −12 eV, or −17 for Zr 4d. A shell may have gaps between its marks, so its centre is a mean and needn't be a level. Weight in a distant band can pull a mark far out, and the centre too.", "Densities of states are of both spins, and are converged to about 5%, except beside narrow peaks and in dips. Those at the Fermi level are averaged over about 0.1 eV, so beside a steep edge they take in its tail.", "The rest of the states lies in shells that aren't named, such as most elements' outer s, or in no orbital, as between the atoms. Most metals' empty p shells aren't projected on, so their neighbours' counts and shares take in part of that weight.", "These states are calculated without spin–orbit coupling, which would split Pt 5d.", "The remaining notes are on the crystal's structure and ground state.", "r²SCAN puts the magnetic metals Cr, Fe and Co too low in energy beside many of their compounds, so one that has been made can seem unstable, most of all where that element is among its competing phases.", "r²SCAN can give a metal moments that are too large, or that the real one lacks, and can choose the wrong order."], "values": {"filled_shells": {"Zr 4d": {"electrons_per_atom": 3.2, "centre_eV": -3.18, "lower_mark_eV": -5.6, "upper_mark_eV": -0.9}, "Co 3d": {"electrons_per_atom": 7.8, "centre_eV": -1.97, "lower_mark_eV": -4.0, "upper_mark_eV": -0.7}, "Pt 5d": {"electrons_per_atom": 8.9, "centre_eV": -4.12, "lower_mark_eV": -5.4, "upper_mark_eV": -1.7}}, "states_at_the_fermi_level_per_eV_per_atom": 0.53, "mean_states_per_eV_per_atom_in_ranges_from_the_fermi_level": {"−1.5 to 0 eV": 1.31, "−0.3 to 0 eV": 0.69, "0 to 0.3 eV": 0.39, "0 to 1.5 eV": 0.64}, "shares_at_the_fermi_level_percent": {"Co 3d": 72, "Zr 4d": 10, "Pt 5d": 4, "the rest": 14}, "states_at_the_fermi_level_per_eV_per_atom_of_its_element": {"Zr 4d": 0.21, "Co 3d": 0.77, "Pt 5d": 0.081}}, "structure": {"cell": {"a": 3.844, "c": 3.86}, "sites": [["Zr", "1a", 0, 0, 0], ["Co", "2e", 0, 0.5, 0.5], ["Pt", "1c", 0.5, 0.5, 0]], "relaxed_in": "r²SCAN", "starting_structure": "a calculated one from the Alexandria database"}, "ground_state": {"method": "r²SCAN", "program": "our DFT code", "energy_above_hull_meV_per_atom": 151, "magnetic_order": "ferromagnetic"}, "notes_on_the_results": {"notes": ["Within 1.5 eV of the Fermi level the density of states, per eV and atom and averaged over about 0.1 eV, is highest (2.28) at −1.30 eV. It stays above half of that from −2.73 to −0.78 eV, which reaches beyond those 1.5 eV. Within 1.5 eV of the Fermi level it is lowest (0.30) at +0.45 eV."]}, "run_times": {"this_property": ["Our DFT code, r²SCAN single point with density of states (4 atoms, 9×9×9 k-mesh, 17×17×17 k-mesh for the density of states, spin-polarised): 81 s on 4 vCPUs (Intel Xeon)."]}}